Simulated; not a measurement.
{"formula": "La2BiSe", "space_group": "R-3m", "property": "relaxed structure and formation energy", "method": {"name": "r²SCAN+rVV10", "program": "dft"}, "notes": ["A learned potential took the relaxation's first steps, and DFT finished it. No distortion of lower symmetry was looked for, except any that an order of spins or orbitals brings, so the crystal may be unstable against one.", "The values with spin–orbit coupling rest on a further run, with no atom moved. All the others leave it out.", "The hull is built from a list of measured and predicted phases of these elements, in the same method. Most of those were relaxed by a learned potential and then loosely by DFT, which in a few left the potential's cell as it was.", "Without spin–orbit coupling, which lowers free atoms of Tl, Pb, Bi and Po, the cohesive energy is too high.", "The states at the Fermi level are averaged over about 0.1 eV.", "The formation energy is relative to double hcp La, rhombohedral Bi and trigonal Se.", "Our list of phases has no other structure of this formula, so none was compared."], "structure": {"cell": {"a": 4.505, "c": 21.919}, "sites": [["La", "6c", 0, 0, 0.2446], ["Bi", "3a", 0, 0, 0], ["Se", "3b", 0, 0, 0.5]], "relaxed_in": "r²SCAN+rVV10", "before_relaxation": {"source": "a calculated one from the Alexandria database", "space_group": "R-3m", "cell": {"a": 4.518, "c": 22.069}, "sites": [["La", "6c", 0, 0, 0.244], ["Bi", "3a", 0, 0, 0], ["Se", "3b", 0, 0, 0.5]]}}, "values": {"formation_energy_eV_per_atom": -1.768, "energy_above_hull_meV_per_atom": 22, "cohesive_energy_eV_per_atom": 5.19, "band_gap_eV": 0.0, "states_at_fermi_level_per_eV_per_atom": 0.48, "unenhanced_sommerfeld_coefficient_mJ_per_K2_per_mol_of_atoms": 1.13, "density_g_per_cm3": 7.32, "volume_Å3_per_atom": 32.1, "magnetic_order": "none", "formation_energy_with_spin_orbit_eV_per_atom": -1.761, "band_gap_with_spin_orbit_eV": 0.0, "states_at_fermi_level_with_spin_orbit_per_eV_per_atom": 0.49, "dimensions_of_bonding": 3, "is_polar": false, "nearest_neighbours_Å": {"La–Se": 3.11, "La–Bi": 3.25}, "neighbours": {"La": "3 Se at 3.11 Å and 3 Bi at 3.25 Å", "Bi": "6 La at 3.25 Å [octahedron]", "Se": "6 La at 3.11 Å [SeLa₆ octahedron]"}, "lowest_mixture_of_other_formulas": [{"formula": "LaBi", "space_group": "Fm-3m", "share_of_atoms": 0.5, "formation_energy_eV_per_atom": -1.305, "structure_is_from": "the Materials Project"}, {"formula": "LaSe", "space_group": "Fm-3m", "share_of_atoms": 0.5, "formation_energy_eV_per_atom": -2.274, "structure_is_from": "the Materials Project"}], "energy_above_that_mixture_meV_per_atom": 22}, "notes_on_the_results": {"notes": ["Through its 3 Se, La shares edges with 3 La, and corners with 9 La (La–Se–La 93 to 180°). That count leaves out Bi.", "The relaxed crystal is itself among the listed phases, one from Alexandria.", "No lower state came from starting with parallel spins."], "on_the_method": {"known_error": "On compounds with a large volume per atom in our tests, it missed measured formation enthalpies by 0.06 eV per atom and volumes by 1.7% on average. Its competing phases and elements may have used any of our builds. Put on one zero, their energies agreed within 0.13 meV per atom in nine of ten, but about one magnetic run in fifty ended in another state."}}, "run_times": {"relaxation_and_ground_state": ["The learned potential PET-MAD, first guess at the structure, which DFT may not use (4 atoms): 13 s on 4 vCPUs (AMD EPYC).", "r²SCAN+rVV10 single point, 4 runs (4 atoms): from 6 s (64 k-points, spin-polarised) to 12 s (256 k-points, spin-polarised, light settings) on 4 vCPUs (AMD EPYC), summing to 32 s.", "r²SCAN+rVV10 relaxation (4 atoms, 256 k-points, 4 steps): 12 s on 4 vCPUs (AMD EPYC).", "r²SCAN+rVV10 relaxation (4 atoms, 1,728 k-points, 4 steps): 12 s on 16 vCPUs (AMD EPYC).", "r²SCAN+rVV10 single point with band energies (4 atoms, 392 k-points, bands at 180 k-points): 17 s on 4 vCPUs (AMD EPYC).", "r²SCAN+rVV10 single point with density of states (4 atoms, 1,323 k-points): 9 s on 16 vCPUs (AMD EPYC).", "r²SCAN+rVV10+SOC single point with density of states (4 atoms, 1,323 k-points): 19 s on 16 vCPUs (AMD EPYC).", "Together these used 16 vCPU-minutes."]}}